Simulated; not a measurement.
{"formula": "LaFeC", "space_group": "Fmmm", "property": "orbital make-up of the electronic states", "method": {"name": "r²SCAN+rVV10, with Löwdin's projections of the states", "program": "our DFT code", "known_error": "In our tests on 61 crystals, our DFT code and VASP agreed within 0.05 eV on a centre and 1 point on a share nine times in ten, but another choice of orbitals often changes a share by 10 to 60% of itself, and typically moves a centre by 0.1 eV, or by 0.3 for an early metal's d and 0.7 for a metal's p."}, "notes": ["Our DFT code projects the states on free atoms' orbitals, made orthogonal by Löwdin's method, and our own script averages over energy, so counts and shares are approximate.", "A shell's centre is the mean energy of the middle 80% of its filled states, over all its element's atoms, and its marks are the means around their 10% and 90% points. Its count includes its share of the bonds, so a formally empty shell has one too.", "Energies are from the Fermi level, and states are counted down to −12 eV, or −17 for La 5d and C 2p. A shell may have gaps between its marks, so its centre is a mean and needn't be a level. Weight in a distant band can pull a mark far out, and the centre too.", "Densities of states are of both spins, and are converged to about 5%, except beside narrow peaks and in dips. Those at the Fermi level are averaged over about 0.1 eV, so beside a steep edge they take in its tail.", "The rest of the states lies in shells that aren't named, such as most elements' outer s, or in no orbital, as between the atoms. Most metals' empty p shells aren't projected on, so their neighbours' counts and shares take in part of that weight.", "The d shell of La is wide enough to take in part of the neighbours' states, so its weight in the filled states and at the Fermi level can be too high.", "The f shell of La is empty in the free atom, so its count is mixed in from other states, and its weight in the filled states and at the Fermi level depends much on the projection.", "The remaining notes are on the crystal's structure and ground state.", "r²SCAN puts the magnetic metals Cr, Fe and Co too low in energy beside many of their compounds, so one that has been made can seem unstable, most of all where that element is among its competing phases.", "r²SCAN+rVV10 can give a metal moments that are too large, or that the real one lacks, and can choose the wrong order."], "caution": "The crystal's structure or ground state is in some doubt; see the notes after the results.", "structure": {"cell": {"a": 4.74, "b": 4.857, "c": 17.499}, "sites": [["La", "8i", 0, 0, 0.1072], ["Fe", "8f", 0.25, 0.25, 0.25], ["C", "8i", 0, 0, 0.3096]], "relaxed_in": "r²SCAN+rVV10", "starting_structure": "a guess, made by putting other elements into another crystal's structure, and relaxing or resizing it with learned potentials"}, "values": {"filled_shells": {"La 5d": {"electrons_per_atom": 2.2, "centre_eV": -2.27, "lower_mark_eV": null, "upper_mark_eV": -0.5}, "La 4f": {"electrons_per_atom": 0.2, "centre_eV": -1.92, "lower_mark_eV": -5.9, "upper_mark_eV": -0.4}, "Fe 3d": {"electrons_per_atom": 6.7, "centre_eV": -2.62, "lower_mark_eV": -5.4, "upper_mark_eV": -0.7}, "C 2p": {"electrons_per_atom": 3.2, "centre_eV": -4.22, "lower_mark_eV": -5.8, "upper_mark_eV": -1.9}}, "states_at_the_fermi_level_per_eV_per_atom": 0.34, "mean_states_per_eV_per_atom_in_ranges_from_the_fermi_level": {"−1.5 to 0 eV": 0.88, "−0.3 to 0 eV": 0.29, "0 to 0.3 eV": 0.68, "0 to 1.5 eV": 0.82}, "shares_at_the_fermi_level_percent": {"Fe 3d": 45, "La 5d": 39, "C 2p": 6, "La 4f": 4, "the rest": 5}, "states_at_the_fermi_level_per_eV_per_atom_of_its_element": {"La 5d": 0.41, "La 4f": 0.045, "Fe 3d": 0.47, "C 2p": 0.057}}, "ground_state": {"method": "r²SCAN+rVV10", "program": "our DFT code", "energy_above_hull_meV_per_atom": 104, "magnetic_order": "antiferromagnetic"}, "notes_on_the_results": {"notes": ["Part of La 5d lies far down, among the s bands, which pull its lower mark down to −7.6 eV, so that isn't given as a value.", "Within 1.5 eV of the Fermi level the density of states, per eV and atom and averaged over about 0.1 eV, is highest (1.50) at −1.00 eV. It stays above half of that from −1.68 to −0.43 eV, which reaches beyond those 1.5 eV. Within 1.5 eV of the Fermi level it is lowest (0.26) at −0.10 eV.", "The remaining notes are on the crystal's structure and ground state.", "The crystal's relaxation moved far from the starting structure.", "The crystal's relaxation began in space group C2/m with 6 atoms in the primitive cell, and ended within 0.03 Å of the higher symmetry of space group Fmmm.", "The crystal's strongest bonds, judged by their lengths, formed layers before its relaxation, and now form a three-dimensional network.", "Another structure of this formula, one from Alexandria in space group C2/m, lies 15 meV per atom below the crystal."]}, "run_times": {"this_property": ["Our DFT code, r²SCAN+rVV10 single point with density of states (12 atoms, 448 k-points, 14×14×14 k-mesh for the density of states, spin-polarised): 94 s on 16 vCPUs (AMD EPYC)."]}}